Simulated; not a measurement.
{"formula": "CrPd15Cu4", "space_group": "P4/mmm", "property": "magnetic ground state among collinear orders", "method": {"name": "r²SCAN", "program": "dft", "known_error": "On metals of V to Ni other than oxides and halides in our tests, it told rightly whether a magnet has a net moment or is an antiferromagnet in 82 of 96, made strong magnets' net moments 14% too large on average, and gave moments to 13 of 22 that have no magnetic order. Its competing phases and elements may have used any of our builds. Put on one zero, their energies agreed within 0.13 meV per atom in nine of ten, but about one magnetic run in fifty ended in another state."}, "notes": ["The moments are spins alone, and a site's is that within a sphere whose radius is about 0.4 of its atom's shortest bond.", "r²SCAN puts the magnetic metals Cr, Fe and Co too low in energy beside many of their compounds, so one that has been made can seem unstable, most of all where that element is among its competing phases.", "Plain r²SCAN's moments in the antiferromagnetic metals that we tested were about right where the measured ones are large, but 1 to 2 μB too high where those are about 2 μB or less. Plain r²SCAN also gives moments, small or large, to many metals that have no magnetic order."], "caution": "Some of these results are doubtful; see the notes after them.", "structure": {"cell": {"a": 3.849, "c": 19.23}, "sites": [["Cr", "1a", 0, 0, 0], ["Pd", "1c", 0.5, 0.5, 0], ["Pd", "2e", 0, 0.5, 0.5], ["Pd", "2h", 0.5, 0.5, 0.2017], ["Pd", "2h", 0.5, 0.5, 0.4008], ["Pd", "4i", 0, 0.5, 0.1018], ["Pd", "4i", 0, 0.5, 0.3014], ["Cu", "2g", 0, 0, 0.2023], ["Cu", "2g", 0, 0, 0.4005]], "relaxed_in": "r²SCAN", "starting_structure": "a calculated one from the Alexandria database"}, "values": {"magnetic_order": "antiferromagnetic", "kind_of_order_is_decided_in_this_method": true, "net_moment_μB_per_formula_unit": 0.0, "site_moments_μB": {"Cr": [3.33, -3.33]}, "list_of_orders": [{"order": "the ground state's order (spins opposed in all of the Cr–Cr pairs at 3.85 Å and all at 19.18 Å)", "energy_meV_per_magnetic_atom": -101}, {"order": "spins opposed in all of the Cr–Cr pairs at 3.85 Å and none at 19.18 Å", "energy_meV_per_magnetic_atom": -86}, {"order": "spins opposed in half of the Cr–Cr pairs at 3.85 Å and all at 19.18 Å", "energy_meV_per_magnetic_atom": -20}, {"order": "spins opposed in half of the Cr–Cr pairs at 3.85 Å and none at 19.18 Å", "energy_meV_per_magnetic_atom": -9.7}, {"order": "parallel spins", "energy_meV_per_magnetic_atom": 0}]}, "ground_state": {"method": "r²SCAN", "program": "dft", "energy_above_hull_meV_per_atom": 4}, "notes_on_the_results": {"notes": ["By their coarse meshes of k-points, the list's energies can be several meV off.", "Spins are opposed in all of the Cr–Cr pairs at 3.85 Å and in none at 5.44 Å. The spins form alternating (111) layers, 2.7 Å apart.", "This is the lowest state found from six collinear starts. The list's distances and energies, per Cr, are from rougher runs with fewer k-points, on the structure relaxed from parallel spins. With the two compared states relaxed and with the full k-points, this state lies 139 meV per Cr below parallel spins. The list leaves out further states, from −1.8 up."]}}